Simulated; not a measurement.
{"formula": "CrTa2O5N", "space_group": "Pmn2_1", "property": "refractive index and optical absorption", "method": {"name": "r²SCAN+U by independent particles, moved to HSE06's gap, without excitons, local fields, phonons or spin–orbit coupling", "program": "dft", "known_error": "We have no test on magnets, and in our tests on 54 other crystals with direct gaps over 1.2 eV, it missed the refractive index measured below the gap by 3% on average."}, "notes": ["In a magnet one shift for all transitions is crude, and those within an ion's own shell, which colour many such crystals, are missing.", "The onsets share the error of HSE06's gap. In our tests on 44 magnetic insulators of 3d metals, HSE06 missed the measured gap, mostly an edge of absorption, by 0.7 eV on average, and was usually too wide.", "The remaining notes are on the crystal's structure and ground state.", "In our tests on oxides, the gap in r²SCAN with a U missed measured ones by 0.5 eV on average, and was about as often too wide as too narrow.", "r²SCAN+U can choose the wrong magnetic order, or give one to a crystal that really has none."], "values": {"refractive_index_at_long_wavelengths": 2.36, "electronic_permittivity": 5.58, "refractive_index_at_589_nm": 2.46, "refractive_index_at_589_nm_by_polarisation": {"along a": 2.64, "along b": 2.38, "along c": 2.35}, "birefringence_at_long_wavelengths": 0.251, "birefringence_at_589_nm": 0.29, "abbe_number": 19, "onset_of_direct_absorption_at_1_per_μm_eV": 3.55, "onset_above_band_gap_eV": 0.35, "onset_of_direct_absorption_at_10_per_μm_eV": 4.04, "direct_absorption_at_589_nm_per_μm": 0, "efficiency_of_an_ideal_solar_cell_0.5_μm_thick_by_direct_absorption_percent": 1.2}, "structure": {"cell": {"a": 9.17, "b": 4.692, "c": 4.696}, "sites": [["Cr", "2a", 0, 0.2483, 0], ["Ta", "4b", 0.1621, 0.7438, 0.4799], ["O", "2a", 0, 0.943, 0.694], ["O", "4b", 0.1678, 0.0529, 0.1956], ["O", "4b", 0.1686, 0.4458, 0.8037], ["N", "2a", 0, 0.5497, 0.3017]], "relaxed_in": "r²SCAN+U (U = 1 eV on Cr)", "starting_structure": "a calculated one from the Alexandria database"}, "ground_state": {"method": "r²SCAN+U", "program": "dft", "energy_above_hull_meV_per_atom": 41, "magnetic_order": "antiferromagnetic"}, "notes_on_the_results": {"notes": ["Every transition is moved up by 1.09 eV, which makes the least direct gap 3.31 eV, as in HSE06. The band gap in HSE06 is 3.20 eV, and without phonons nothing is absorbed between the two.", "The transition across r²SCAN+U's least direct gap is forbidden or nearly so: its Kane energy 2|p|²/m is under 0.01 eV. The first transition at that point whose mean Kane energy is 1 eV or more lies 1.72 eV higher.", "Some polarisation reaches 1 per μm at 3.53 eV, and at 3.84 eV all of them do, a spread of 0.30 eV. By axis, it is first reached at 3.53 eV along a, 3.54 eV along b and 3.84 eV along c.", "Up to 10 eV, the mean ε₂, smoothed by 0.1 eV, has peaks of 6.5 at 5.1 eV and 6.9 at 6.6 eV."]}, "run_times": {"this_property": ["HSE06 single point with band energies (36 atoms, 45 k-points, bands at 9 k-points, spin-polarised): 1.9 min on 32 vCPUs (AMD EPYC).", "r²SCAN+U single point with independent-particle optics (36 atoms, 96 k-points, 304 bands, k·p interpolation between the k-points, spin-polarised): 4.4 min on 16 vCPUs (AMD EPYC).", "r²SCAN+U single point with independent-particle optics (36 atoms, 96 k-points, 1 k-point for the optics, 109 empty bands, spin-polarised): 3.1 min on 16 vCPUs (AMD EPYC).", "Together these used 3.0 vCPU-hours."]}}